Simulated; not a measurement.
{"formula": "Th6Mg23", "space_group": "Fm-3m", "property": "Raman spectrum", "method": {"name": "harmonic modes at Γ, from force constants by perturbation theory in r²SCAN", "program": "The DFT code, with our own scripts for the modes and their symmetries", "known_error": "In our tests on 8 metals, half of 23 measured Raman lines were met within 2.1%, but three were 13 to 15% off."}, "notes": ["The lines' areas aren't calculated.", "The k-points can move a metal's low modes far: in our tests a denser mesh raised one by half in one metal, and made a large imaginary one real in another.", "The vibrations are calculated without spin–orbit coupling, which can shift them with such heavy atoms."], "caution": "Some of these results are doubtful; see the notes after them.", "structure": {"cell": {"a": 14.291}, "sites": [["Th", "24e", 0.3142, 0, 0], ["Mg", "4a", 0, 0, 0], ["Mg", "24d", 0, 0.25, 0.25], ["Mg", "32f", 0.1199, 0.1199, 0.1199], ["Mg", "32f", 0.3292, 0.3292, 0.3292]], "relaxed_in": "r²SCAN", "starting_structure": "a calculated one from the Materials Project"}, "values": {"lines_allowed_by_symmetry": 11, "strongest_line_cm-1": null, "strongest_line_percent_of_area": null, "strongest_line_efficiency_1e-9_per_cm_per_sr": null, "total_efficiency_1e-9_per_cm_per_sr": null, "lines": [{"frequency_cm-1": 29, "symmetry": "Eg", "kinetic_energy_and_motion": "Th 99%"}, {"frequency_cm-1": 66, "symmetry": "T2g", "kinetic_energy_and_motion": "Th 95%"}, {"frequency_cm-1": 75, "symmetry": "A1g", "kinetic_energy_and_motion": "Th 100%"}, {"frequency_cm-1": 166, "symmetry": "T2g", "kinetic_energy_and_motion": "Mg 97%"}, {"frequency_cm-1": 168, "symmetry": "Eg", "kinetic_energy_and_motion": "Mg 99%"}, {"frequency_cm-1": 179, "symmetry": "T2g", "kinetic_energy_and_motion": "Mg 98%"}, {"frequency_cm-1": 193, "symmetry": "T2g", "kinetic_energy_and_motion": "Mg 100%"}, {"frequency_cm-1": 210, "symmetry": "A1g", "kinetic_energy_and_motion": "Mg 100%"}, {"frequency_cm-1": 233, "symmetry": "A1g", "kinetic_energy_and_motion": "Mg 100%"}, {"frequency_cm-1": 241, "symmetry": "Eg", "kinetic_energy_and_motion": "Mg 100%"}, {"frequency_cm-1": 253, "symmetry": "T2g", "kinetic_energy_and_motion": "Mg 100%"}], "optical_modes_by_where_symmetry_allows_them": {"Raman": "3A1g + 3Eg + 5T2g", "infrared": "9T1u", "neither Raman nor infrared": "3A2u + 3Eu + 3T1g + 5T2u"}}, "ground_state": {"method": "r²SCAN", "program": "dft", "energy_above_hull_meV_per_atom": 0, "magnetic_order": "none"}, "notes_on_the_results": {"notes": ["In r²SCAN the crystal has no gap, so any laser would be in resonance.", "A separate calculation of its harmonic spectrum, by frozen waves, found no imaginary mode at its own wavevectors."]}, "run_times": {"this_property": ["r²SCAN DFPT Γ-point phonons with their ground state (29 atoms, 5×5×5 k-mesh): 79 min on 16 vCPUs (Intel Xeon)."]}}